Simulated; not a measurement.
{"material": "amorphous Hf₀.₉Zn₀.₁O₁.₆₃N₀.₁₈ on GaN", "family": "amorphous insulators on GaN and silicon carbide", "design": {"channel": "GaN", "host": "Hf", "guest": "Zn", "share": 0.1, "nitrogen": 0.1}, "what": "one periodic stack of amorphous Hf₀.₉Zn₀.₁O₁.₆₃N₀.₁₈ and GaN(0001), with two interfaces", "formula": "Ga120Hf35Zn4H18N128O71", "method": "Quenched from the melt with the learned potential PET-MAD, and partly relaxed in r²SCAN with the channel's inner planes held. The barriers use this stack's line-up, HSE06 edges for the channel, and dielectric-dependent PBE0 edges for the vibrating glass. The channel is two mirrored halves, whose backs are capped with hydrogen and face each other across a gap.", "check_against_measurements": {"summary": "Barriers for holes were compared with 18 photoemission values from three groups, mostly of simple oxides on GaN. A change of insulator within one group's values was 0.63 eV off, against 1.03 eV for predicting no change, but among the metal oxides alone it was hardly better than predicting no change. Barriers for electrons failed the same check (1.6 eV off, no better than no change), and oxynitrides, the interface's own dipole and the other properties are unchecked.", "properties": {"barrier for holes": {"bar": "missed, with an error in a change of 0.63 eV, where 0.5 was allowed and predicting no change gives 1.03", "least_change_taken_as_resolved": "0.65 eV"}}, "failed": {"barrier for electrons": "an error in a change of 1.63 eV, against a bar of 0.50 and 1.60 for predicting no change"}}, "known_limit": "Against 12 measured cases on GaN and SiC, ten of this method's conduction edges were within about 0.8 eV, as often high as low. MgO's was about 3 eV too low, and that of an oxide of Al and Ti 1.5 eV too high. So a change in the barrier for electrons between insulators was no better than predicting none.", "caveats": ["By our own rule, a cell is partly crystallised if its cations' strongest Bragg peak is over half a perfect crystal's. Glassy ones have 0.15 to 0.4 of it, and some lie between.", "The hybrid's gaps of these glasses can miss those of real films by about 2 eV either way. Silica's is 9.9 eV against a measured 8.9 (Afanas'ev and Stesmans, 2000), and MgO's barriers on GaN are 2.3 eV for holes and 0.1 for electrons, against a measured 1.2 and 2.8 (Supardan and colleagues, 2019)."], "against_photoemission": "This very pair wasn't compared. In the check's HfO₂ on GaN, the barrier for holes is 0.31 eV above the median of 2 series of measurements (whose values span 1.3 eV). Nitrogen moves the valence edge, and this design may miss by another amount.", "quench_ps": 13.8, "partly_crystallised": false, "strongest_bragg_peak_of_the_cations": 0.289, "barriers_ev": {"electrons": 1.1, "holes": 0.862}, "r2scan_gap_at_one_k_point_ev": 2.429, "largest_force_left_ev_angstrom": 0.067, "structure_from_learned_potential": {"lattice_angstrom": [[9.567, 5.524, 0.0], [-9.567, 5.524, 0.0], [0.0, 0.0, 44.441]], "sites_fractional": [["Ga", 0.9966, 0.496, 0.6288], ["Ga", 0.1619, 0.8321, 0.6316], ["Ga", 1.0, 0.0007, 0.6326], ["Ga", 0.1684, 0.3318, 0.6319], ["Ga", 0.3307, 0.6635, 0.6295], ["Ga", 0.3347, 0.1662, 0.633], ["Ga", 0.5027, 0.4994, 0.631], ["Ga", 0.6664, 0.8341, 0.6316], ["Ga", 0.4988, 0.9982, 0.634], ["Ga", 0.6658, 0.3299, 0.6332], ["Ga", 0.835, 0.6678, 0.6307], ["Ga", 0.8318, 0.167, 0.6282], ["N", 0.1651, 0.6659, 0.6167], ["N", 0.3325, 0.9975, 0.6185], ["N", 0.1681, 0.1646, 0.6174], ["N", 0.3353, 0.4998, 0.6169], ["N", 0.4983, 0.8329, 0.6178], ["N", 0.5003, 0.3312, 0.6173], ["N", 0.6676, 0.6689, 0.6171], ["N", 0.8327, 0.9988, 0.6166], ["N", 0.6614, 0.1631, 0.6169], ["N", 0.8298, 0.4977, 0.6167], ["N", 0.9989, 0.8348, 0.6166], ["N", 0.0025, 0.332, 0.616], ["Ga", 0.1666, 0.6671, 0.5726], ["Ga", 0.3336, 1.0, 0.5738], ["Ga", 0.167, 0.166, 0.5735], ["Ga", 0.3336, 0.4995, 0.5729], ["Ga", 0.5003, 0.8343, 0.5733], ["Ga", 0.4999, 0.3325, 0.5734], ["Ga", 0.6668, 0.6671, 0.5731], ["Ga", 0.8337, 0.9993, 0.5728], ["Ga", 0.665, 0.1662, 0.573], ["Ga", 0.832, 0.4993, 0.5729], ["Ga", 0.9999, 0.8339, 0.5729], ["Ga", 0.0011, 0.3332, 0.5723], ["N", 0.0, 0.5, 0.5585], ["N", 0.1667, 0.8333, 0.5585], ["N", 0.0, 0.0, 0.5585], ["N", 0.1667, 0.3333, 0.5585], ["N", 0.3333, 0.6667, 0.5585], ["N", 0.3333, 0.1667, 0.5585], ["N", 0.5, 0.5, 0.5585], ["N", 0.6667, 0.8333, 0.5585], ["N", 0.5, 0.0, 0.5585], ["N", 0.6667, 0.3333, 0.5585], ["N", 0.8333, 0.6667, 0.5585], ["N", 0.8333, 0.1667, 0.5585], ["Ga", 0.0, 0.5, 0.5145], ["Ga", 0.1667, 0.8333, 0.5145], ["Ga", 0.0, 0.0, 0.5145], ["Ga", 0.1667, 0.3333, 0.5145], ["Ga", 0.3333, 0.6667, 0.5145], ["Ga", 0.3333, 0.1667, 0.5145], ["Ga", 0.5, 0.5, 0.5145], ["Ga", 0.6667, 0.8333, 0.5145], ["Ga", 0.5, 0.0, 0.5145], ["Ga", 0.6667, 0.3333, 0.5145], ["Ga", 0.8333, 0.6667, 0.5145], ["Ga", 0.8333, 0.1667, 0.5145], ["N", 0.1667, 0.6667, 0.5001], ["N", 0.3333, 1.0, 0.5001], ["N", 0.1667, 0.1667, 0.5001], ["N", 0.3333, 0.5, 0.5001], ["N", 0.5, 0.8333, 0.5001], ["N", 0.5, 0.3333, 0.5001], ["N", 0.6667, 0.6667, 0.5001], ["N", 0.8333, 1.0, 0.5001], ["N", 0.6667, 0.1667, 0.5001], ["N", 0.8333, 0.5, 0.5001], ["N", 0.0, 0.8333, 0.5001], ["N", 1.0, 0.3333, 0.5001], ["Ga", 0.1667, 0.6667, 0.456], ["Ga", 0.3333, 1.0, 0.456], ["Ga", 0.1667, 0.1667, 0.456], ["Ga", 0.3333, 0.5, 0.456], ["Ga", 0.5, 0.8333, 0.456], ["Ga", 0.5, 0.3333, 0.456], ["Ga", 0.6667, 0.6667, 0.456], ["Ga", 0.8333, 1.0, 0.456], ["Ga", 0.6667, 0.1667, 0.456], ["Ga", 0.8333, 0.5, 0.456], ["Ga", 0.0, 0.8333, 0.456], ["Ga", 1.0, 0.3333, 0.456], ["N", 0.0, 0.5, 0.4416], ["N", 0.1667, 0.8333, 0.4416], ["N", 0.0, 0.0, 0.4416], ["N", 0.1667, 0.3333, 0.4416], ["N", 0.3333, 0.6667, 0.4416], ["N", 0.3333, 0.1667, 0.4416], ["N", 0.5, 0.5, 0.4416], ["N", 0.6667, 0.8333, 0.4416], ["N", 0.5, 0.0, 0.4416], ["N", 0.6667, 0.3333, 0.4416], ["N", 0.8333, 0.6667, 0.4416], ["N", 0.8333, 0.1667, 0.4416], ["Ga", 0.0, 0.5, 0.3976], ["Ga", 0.1667, 0.8333, 0.3976], ["Ga", 0.0, 0.0, 0.3976], ["Ga", 0.1667, 0.3333, 0.3976], ["Ga", 0.3333, 0.6667, 0.3976], ["Ga", 0.3333, 0.1667, 0.3976], ["Ga", 0.5, 0.5, 0.3976], ["Ga", 0.6667, 0.8333, 0.3976], ["Ga", 0.5, 0.0, 0.3976], ["Ga", 0.6667, 0.3333, 0.3976], ["Ga", 0.8333, 0.6667, 0.3976], ["Ga", 0.8333, 0.1667, 0.3976], ["N", 0.1667, 0.6667, 0.3832], ["N", 0.3333, 1.0, 0.3832], ["N", 0.1667, 0.1667, 0.3832], ["N", 0.3333, 0.5, 0.3832], ["N", 0.5, 0.8333, 0.3832], ["N", 0.5, 0.3333, 0.3832], ["N", 0.6667, 0.6667, 0.3832], ["N", 0.8333, 1.0, 0.3832], ["N", 0.6667, 0.1667, 0.3832], ["N", 0.8333, 0.5, 0.3832], ["N", 0.0, 0.8333, 0.3832], ["N", 1.0, 0.3333, 0.3832], ["H", 0.3333, 1.0, 0.3602], ["H", 0.1667, 0.1667, 0.3602], ["H", 0.3333, 0.5, 0.3602], ["H", 0.5, 0.8333, 0.3602], ["H", 0.6667, 0.6667, 0.3602], ["H", 0.6667, 0.1667, 0.3602], ["H", 0.8333, 0.5, 0.3602], ["H", 0.0, 0.8333, 0.3602], ["H", 1.0, 0.3333, 0.3602], ["Ga", 0.9982, 0.4979, 0.999], ["Ga", 0.1635, 0.8307, 0.0012], ["Ga", 0.9981, 0.9956, 0.0021], ["Ga", 0.1629, 0.3295, 0.9993], ["Ga", 0.3329, 0.6659, 0.0008], ["Ga", 0.3317, 0.1718, 0.0018], ["Ga", 0.4971, 0.4993, 0.9975], ["Ga", 0.6614, 0.8331, 0.9984], ["Ga", 0.4999, 0.0024, 0.0009], ["Ga", 0.6637, 0.3347, 0.9991], ["Ga", 0.8331, 0.6672, 0.998], ["Ga", 0.8308, 0.1629, 0.0019], ["N", 0.1659, 0.6646, 0.0148], ["N", 0.331, 0.0013, 0.0138], ["N", 0.1626, 0.1653, 0.0153], ["N", 0.3304, 0.4964, 0.0132], ["N", 0.4972, 0.8344, 0.0146], ["N", 0.5002, 0.3379, 0.0149], ["N", 0.6633, 0.6664, 0.0125], ["N", 0.8293, 0.9946, 0.0148], ["N", 0.6673, 0.1702, 0.0146], ["N", 0.8324, 0.4998, 0.0134], ["N", 0.9973, 0.8297, 0.0153], ["N", 0.9982, 0.3311, 0.014], ["Ga", 0.1665, 0.6661, 0.0585], ["Ga", 0.3331, 0.0001, 0.0584], ["Ga", 0.1662, 0.1668, 0.0589], ["Ga", 0.3335, 0.4992, 0.0579], ["Ga", 0.5001, 0.8335, 0.0585], ["Ga", 0.5009, 0.335, 0.0585], ["Ga", 0.6663, 0.6665, 0.0572], ["Ga", 0.8323, 0.9985, 0.0587], ["Ga", 0.6669, 0.1679, 0.0585], ["Ga", 0.8334, 0.5002, 0.0576], ["Ga", 0.9992, 0.8322, 0.0588], ["Ga", 0.0003, 0.3336, 0.0582], ["N", 0.0, 0.5, 0.0728], ["N", 0.1667, 0.8333, 0.0728], ["N", 0.0, 0.0, 0.0728], ["N", 0.1667, 0.3333, 0.0728], ["N", 0.3333, 0.6667, 0.0728], ["N", 0.3333, 0.1667, 0.0728], ["N", 0.5, 0.5, 0.0728], ["N", 0.6667, 0.8333, 0.0728], ["N", 0.5, 0.0, 0.0728], ["N", 0.6667, 0.3333, 0.0728], ["N", 0.8333, 0.6667, 0.0728], ["N", 0.8333, 0.1667, 0.0728], ["Ga", 0.0, 0.5, 0.1169], ["Ga", 0.1667, 0.8333, 0.1169], ["Ga", 0.0, 0.0, 0.1169], ["Ga", 0.1667, 0.3333, 0.1169], ["Ga", 0.3333, 0.6667, 0.1169], ["Ga", 0.3333, 0.1667, 0.1169], ["Ga", 0.5, 0.5, 0.1169], ["Ga", 0.6667, 0.8333, 0.1169], ["Ga", 0.5, 0.0, 0.1169], ["Ga", 0.6667, 0.3333, 0.1169], ["Ga", 0.8333, 0.6667, 0.1169], ["Ga", 0.8333, 0.1667, 0.1169], ["N", 0.1667, 0.6667, 0.1313], ["N", 0.3333, 1.0, 0.1313], ["N", 0.1667, 0.1667, 0.1313], ["N", 0.3333, 0.5, 0.1313], ["N", 0.5, 0.8333, 0.1313], ["N", 0.5, 0.3333, 0.1313], ["N", 0.6667, 0.6667, 0.1313], ["N", 0.8333, 1.0, 0.1313], ["N", 0.6667, 0.1667, 0.1313], ["N", 0.8333, 0.5, 0.1313], ["N", 0.0, 0.8333, 0.1313], ["N", 1.0, 0.3333, 0.1313], ["Ga", 0.1667, 0.6667, 0.1753], ["Ga", 0.3333, 1.0, 0.1753], ["Ga", 0.1667, 0.1667, 0.1753], ["Ga", 0.3333, 0.5, 0.1753], ["Ga", 0.5, 0.8333, 0.1753], ["Ga", 0.5, 0.3333, 0.1753], ["Ga", 0.6667, 0.6667, 0.1753], ["Ga", 0.8333, 1.0, 0.1753], ["Ga", 0.6667, 0.1667, 0.1753], ["Ga", 0.8333, 0.5, 0.1753], ["Ga", 0.0, 0.8333, 0.1753], ["Ga", 1.0, 0.3333, 0.1753], ["N", 0.0, 0.5, 0.1897], ["N", 0.1667, 0.8333, 0.1897], ["N", 0.0, 0.0, 0.1897], ["N", 0.1667, 0.3333, 0.1897], ["N", 0.3333, 0.6667, 0.1897], ["N", 0.3333, 0.1667, 0.1897], ["N", 0.5, 0.5, 0.1897], ["N", 0.6667, 0.8333, 0.1897], ["N", 0.5, 0.0, 0.1897], ["N", 0.6667, 0.3333, 0.1897], ["N", 0.8333, 0.6667, 0.1897], ["N", 0.8333, 0.1667, 0.1897], ["Ga", 0.0, 0.5, 0.2338], ["Ga", 0.1667, 0.8333, 0.2338], ["Ga", 0.0, 0.0, 0.2338], ["Ga", 0.1667, 0.3333, 0.2338], ["Ga", 0.3333, 0.6667, 0.2338], ["Ga", 0.3333, 0.1667, 0.2338], ["Ga", 0.5, 0.5, 0.2338], ["Ga", 0.6667, 0.8333, 0.2338], ["Ga", 0.5, 0.0, 0.2338], ["Ga", 0.6667, 0.3333, 0.2338], ["Ga", 0.8333, 0.6667, 0.2338], ["Ga", 0.8333, 0.1667, 0.2338], ["N", 0.1667, 0.6667, 0.2482], ["N", 0.3333, 1.0, 0.2482], ["N", 0.1667, 0.1667, 0.2482], ["N", 0.3333, 0.5, 0.2482], ["N", 0.5, 0.8333, 0.2482], ["N", 0.5, 0.3333, 0.2482], ["N", 0.6667, 0.6667, 0.2482], ["N", 0.8333, 1.0, 0.2482], ["N", 0.6667, 0.1667, 0.2482], ["N", 0.8333, 0.5, 0.2482], ["N", 0.0, 0.8333, 0.2482], ["N", 1.0, 0.3333, 0.2482], ["H", 0.3333, 1.0, 0.2711], ["H", 0.1667, 0.1667, 0.2711], ["H", 0.3333, 0.5, 0.2711], ["H", 0.5, 0.8333, 0.2711], ["H", 0.6667, 0.6667, 0.2711], ["H", 0.6667, 0.1667, 0.2711], ["H", 0.8333, 0.5, 0.2711], ["H", 0.0, 0.8333, 0.2711], ["H", 1.0, 0.3333, 0.2711], ["O", 0.0802, 0.7296, 0.782], ["Hf", 0.2233, 0.8904, 0.7506], ["Hf", 0.479, 0.805, 0.7009], ["Hf", 0.6537, 0.2754, 0.8727], ["N", 0.8143, 0.8221, 0.7873], ["O", 0.7497, 0.0651, 0.7923], ["O", 0.2846, 0.2414, 0.8465], ["O", 0.5507, 0.3341, 0.8437], ["O", 0.9961, 0.4855, 0.6705], ["O", 0.5258, 0.0398, 0.96], ["Hf", 0.8566, 0.3288, 0.7], ["Hf", 0.6832, 0.5105, 0.9317], ["Hf", 0.9778, 0.2989, 0.8733], ["O", 0.1439, 0.8062, 0.9596], ["O", 0.5007, 0.3407, 0.9055], ["O", 0.0048, 0.9883, 0.9601], ["O", 0.537, 0.1035, 0.799], ["O", 0.5159, 0.3487, 0.7254], ["O", 0.5214, 0.5051, 0.6725], ["Hf", 0.6874, 0.7678, 0.7494], ["O", 0.6256, 0.6298, 0.9041], ["O", 0.6836, 0.1927, 0.7273], ["O", 0.9549, 0.9711, 0.904], ["O", 0.0554, 0.188, 0.7867], ["O", 0.832, 0.1296, 0.9603], ["Hf", 0.3326, 0.886, 0.8753], ["O", 0.0201, 0.1729, 0.8452], ["O", 0.0642, 0.4819, 0.7264], ["O", 0.3066, 0.7794, 0.7243], ["O", 0.5072, 0.0616, 0.855], ["O", 0.047, 0.7166, 0.7265], ["Hf", 0.2794, 0.5873, 0.8659], ["O", 0.125, 0.7999, 0.6727], ["O", 0.3465, 0.2081, 0.9611], ["O", 0.1006, 0.7492, 0.9056], ["Hf", 0.9577, 0.6029, 0.8758], ["O", 0.775, 0.4569, 0.897], ["N", 0.3599, 0.4996, 0.8959], ["Hf", 0.9478, 0.5494, 0.7581], ["O", 0.8324, 0.6694, 0.6726], ["O", 0.7404, 0.9458, 0.844], ["O", 0.7818, 0.4872, 0.7862], ["O", 0.4828, 0.6419, 0.723], ["O", 0.6279, 0.8399, 0.9572], ["O", 0.1185, 0.2528, 0.8995], ["Zn", 0.8445, 0.3778, 0.8111], ["Hf", 0.7473, 0.6356, 0.8078], ["Hf", 0.1676, 0.6555, 0.9363], ["O", 0.6392, 0.9232, 0.7312], ["O", 0.3691, 0.2755, 0.7909], ["Hf", 0.1438, 0.6516, 0.6952], ["O", 0.6233, 0.1645, 0.91], ["O", 0.2703, 0.4568, 0.7793], ["O", 0.5679, 0.5819, 0.778], ["O", 0.2479, 0.9935, 0.8526], ["O", 0.1608, 0.723, 0.8515], ["O", 0.4233, 0.7893, 0.8482], ["Hf", 0.9666, 0.8294, 0.7033], ["O", 0.1482, 0.9819, 0.7258], ["Hf", 0.489, 0.6832, 0.9263], ["N", 0.9827, 0.919, 0.8408], ["Hf", 0.3956, 0.1467, 0.8203], ["Hf", 0.7645, 0.8108, 0.8756], ["O", 0.155, 0.2994, 0.9569], ["Hf", 0.4163, 0.4015, 0.7566], ["O", 0.3449, 0.16, 0.6754], ["N", 0.9908, 0.0017, 0.6755], ["O", 0.9297, 0.2024, 0.7231], ["O", 0.7618, 0.662, 0.728], ["O", 0.8683, 0.9147, 0.7277], ["O", 0.881, 0.7248, 0.8925], ["Hf", 0.0802, 0.3278, 0.7524], ["Hf", 0.5023, 0.478, 0.8661], ["O", 0.022, 0.4998, 0.9582], ["Hf", 0.2022, 0.3244, 0.8179], ["Hf", 0.8348, 0.0238, 0.6958], ["Hf", 0.3087, 0.3273, 0.9256], ["O", 0.4274, 0.0381, 0.7408], ["O", 0.5059, 0.8328, 0.7881], ["Hf", 0.9929, 0.8263, 0.9323], ["O", 0.3577, 0.9661, 0.9143], ["N", 0.6706, 0.323, 0.6761], ["Hf", 0.6081, 0.0542, 0.7601], ["O", 0.66, 0.86, 0.6739], ["O", 0.3198, 0.6603, 0.6729], ["O", 0.9108, 0.6382, 0.8337], ["N", 0.834, 0.6728, 0.9554], ["O", 0.3344, 0.722, 0.903], ["N", 0.8269, 0.3178, 0.8507], ["O", 0.252, 0.1316, 0.9088], ["Hf", 0.5808, 0.9587, 0.8252], ["O", 0.9705, 0.398, 0.779], ["O", 0.1919, 0.3322, 0.6725], ["Hf", 0.8949, 0.0082, 0.8108], ["Hf", 0.0945, 0.8299, 0.8229], ["Zn", 0.3517, 0.4765, 0.693], ["Hf", 0.677, 0.5009, 0.6974], ["Hf", 0.451, 0.15, 0.9329], ["O", 0.3822, 0.5182, 0.8347], ["Hf", 0.9892, 0.1346, 0.9344], ["O", 0.8211, 0.4681, 0.7223], ["O", 0.2438, 0.3225, 0.7294], ["O", 0.0741, 0.5024, 0.8924], ["Zn", 0.431, 0.6398, 0.7981], ["O", 0.3351, 0.6631, 0.9585], ["O", 0.6271, 0.8647, 0.9013], ["Hf", 0.1211, 0.0821, 0.871], ["O", 0.4898, 0.5086, 0.9536], ["O", 0.4897, 0.9899, 0.6775], ["N", 0.6592, 0.6481, 0.8462], ["O", 0.1265, 0.4323, 0.8405], ["Hf", 0.6681, 0.0267, 0.9311], ["O", 0.8283, 0.1739, 0.6697], ["O", 0.2466, 0.9825, 0.794], ["Hf", 0.5009, 0.1634, 0.7009], ["O", 0.8511, 0.1493, 0.9044], ["O", 0.6365, 0.3425, 0.9577], ["Zn", 0.1762, 0.161, 0.6928]]}, "structure_after_r2scan": {"lattice_angstrom": [[9.567, 5.524, 0.0], [-9.567, 5.524, 0.0], [0.0, 0.0, 44.441]], "sites_fractional": [["Ga", 0.9976, 0.4963, 0.629], ["Ga", 0.1627, 0.8319, 0.6316], ["Ga", 0.001, 0.0009, 0.6325], ["Ga", 0.1695, 0.3317, 0.6319], ["Ga", 0.3318, 0.6638, 0.6297], ["Ga", 0.3358, 0.1665, 0.633], ["Ga", 0.5039, 0.4995, 0.6311], ["Ga", 0.6674, 0.8348, 0.6317], ["Ga", 0.4994, 0.9983, 0.6341], ["Ga", 0.6666, 0.3302, 0.6335], ["Ga", 0.8357, 0.6678, 0.6308], ["Ga", 0.8327, 0.1672, 0.6284], ["N", 0.166, 0.6659, 0.6167], ["N", 0.3332, 0.9975, 0.6185], ["N", 0.1693, 0.1647, 0.6173], ["N", 0.3364, 0.5001, 0.617], ["N", 0.4991, 0.8332, 0.6179], ["N", 0.5013, 0.3315, 0.6173], ["N", 0.6685, 0.6694, 0.6172], ["N", 0.8335, 0.9992, 0.6167], ["N", 0.6623, 0.1632, 0.617], ["N", 0.831, 0.4981, 0.6168], ["N", 0.9997, 0.8346, 0.6166], ["N", 0.0033, 0.3323, 0.6161], ["Ga", 0.1666, 0.6671, 0.5727], ["Ga", 0.3337, 0.0, 0.5739], ["Ga", 0.1672, 0.1661, 0.5735], ["Ga", 0.3337, 0.4996, 0.573], ["Ga", 0.5004, 0.8344, 0.5734], ["Ga", 0.5001, 0.3326, 0.5735], ["Ga", 0.6669, 0.6673, 0.5732], ["Ga", 0.8337, 0.9994, 0.5729], ["Ga", 0.665, 0.1662, 0.5732], ["Ga", 0.8321, 0.4993, 0.573], ["Ga", 1.0, 0.8339, 0.573], ["Ga", 0.0012, 0.3332, 0.5725], ["N", 0.0, 0.5, 0.5585], ["N", 0.1667, 0.8333, 0.5585], ["N", 0.0, 0.0, 0.5585], ["N", 0.1667, 0.3333, 0.5585], ["N", 0.3333, 0.6667, 0.5585], ["N", 0.3333, 0.1667, 0.5585], ["N", 0.5, 0.5, 0.5585], ["N", 0.6667, 0.8333, 0.5585], ["N", 0.5, 0.0, 0.5585], ["N", 0.6667, 0.3333, 0.5585], ["N", 0.8333, 0.6667, 0.5585], ["N", 0.8333, 0.1667, 0.5585], ["Ga", 0.0, 0.5, 0.5145], ["Ga", 0.1667, 0.8333, 0.5145], ["Ga", 0.0, 0.0, 0.5145], ["Ga", 0.1667, 0.3333, 0.5145], ["Ga", 0.3333, 0.6667, 0.5145], ["Ga", 0.3333, 0.1667, 0.5145], ["Ga", 0.5, 0.5, 0.5145], ["Ga", 0.6667, 0.8333, 0.5145], ["Ga", 0.5, 0.0, 0.5145], ["Ga", 0.6667, 0.3333, 0.5145], ["Ga", 0.8333, 0.6667, 0.5145], ["Ga", 0.8333, 0.1667, 0.5145], ["N", 0.1667, 0.6667, 0.5001], ["N", 0.3333, 1.0, 0.5001], ["N", 0.1667, 0.1667, 0.5001], ["N", 0.3333, 0.5, 0.5001], ["N", 0.5, 0.8333, 0.5001], ["N", 0.5, 0.3333, 0.5001], ["N", 0.6667, 0.6667, 0.5001], ["N", 0.8333, 1.0, 0.5001], ["N", 0.6667, 0.1667, 0.5001], ["N", 0.8333, 0.5, 0.5001], ["N", 0.0, 0.8333, 0.5001], ["N", 1.0, 0.3333, 0.5001], ["Ga", 0.1667, 0.6667, 0.456], ["Ga", 0.3333, 1.0, 0.456], ["Ga", 0.1667, 0.1667, 0.456], ["Ga", 0.3333, 0.5, 0.456], ["Ga", 0.5, 0.8333, 0.456], ["Ga", 0.5, 0.3333, 0.456], ["Ga", 0.6667, 0.6667, 0.456], ["Ga", 0.8333, 1.0, 0.456], ["Ga", 0.6667, 0.1667, 0.456], ["Ga", 0.8333, 0.5, 0.456], ["Ga", 0.0, 0.8333, 0.456], ["Ga", 1.0, 0.3333, 0.456], ["N", 0.0, 0.5, 0.4416], ["N", 0.1667, 0.8333, 0.4416], ["N", 0.0, 0.0, 0.4416], ["N", 0.1667, 0.3333, 0.4416], ["N", 0.3333, 0.6667, 0.4416], ["N", 0.3333, 0.1667, 0.4416], ["N", 0.5, 0.5, 0.4416], ["N", 0.6667, 0.8333, 0.4416], ["N", 0.5, 0.0, 0.4416], ["N", 0.6667, 0.3333, 0.4416], ["N", 0.8333, 0.6667, 0.4416], ["N", 0.8333, 0.1667, 0.4416], ["Ga", 0.0, 0.5, 0.3976], ["Ga", 0.1667, 0.8333, 0.3976], ["Ga", 0.0, 0.0, 0.3976], ["Ga", 0.1667, 0.3333, 0.3976], ["Ga", 0.3333, 0.6667, 0.3976], ["Ga", 0.3333, 0.1667, 0.3976], ["Ga", 0.5, 0.5, 0.3976], ["Ga", 0.6667, 0.8333, 0.3976], ["Ga", 0.5, 0.0, 0.3976], ["Ga", 0.6667, 0.3333, 0.3976], ["Ga", 0.8333, 0.6667, 0.3976], ["Ga", 0.8333, 0.1667, 0.3976], ["N", 0.1667, 0.6667, 0.3832], ["N", 0.3333, 1.0, 0.3832], ["N", 0.1667, 0.1667, 0.3832], ["N", 0.3333, 0.5, 0.3832], ["N", 0.5, 0.8333, 0.3832], ["N", 0.5, 0.3333, 0.3832], ["N", 0.6667, 0.6667, 0.3832], ["N", 0.8333, 1.0, 0.3832], ["N", 0.6667, 0.1667, 0.3832], ["N", 0.8333, 0.5, 0.3832], ["N", 0.0, 0.8333, 0.3832], ["N", 1.0, 0.3333, 0.3832], ["H", 0.3333, 1.0, 0.3602], ["H", 0.1667, 0.1667, 0.3602], ["H", 0.3333, 0.5, 0.3602], ["H", 0.5, 0.8333, 0.3602], ["H", 0.6667, 0.6667, 0.3602], ["H", 0.6667, 0.1667, 0.3602], ["H", 0.8333, 0.5, 0.3602], ["H", 0.0, 0.8333, 0.3602], ["H", 1.0, 0.3333, 0.3602], ["Ga", 0.0003, 0.4999, 0.9988], ["Ga", 0.1658, 0.8323, 0.001], ["Ga", 0.0002, 0.9975, 0.0022], ["Ga", 0.1654, 0.3312, 0.9994], ["Ga", 0.3344, 0.6675, 0.0005], ["Ga", 0.3341, 0.1739, 0.0018], ["Ga", 0.4992, 0.5012, 0.9973], ["Ga", 0.6628, 0.835, 0.9983], ["Ga", 0.5022, 0.0051, 0.0008], ["Ga", 0.666, 0.3374, 0.9989], ["Ga", 0.8351, 0.6691, 0.9979], ["Ga", 0.8329, 0.1646, 0.0018], ["N", 0.1678, 0.6663, 0.0147], ["N", 0.333, 0.0032, 0.0138], ["N", 0.1647, 0.167, 0.0153], ["N", 0.3327, 0.4984, 0.0132], ["N", 0.4985, 0.8362, 0.0146], ["N", 0.5025, 0.3401, 0.015], ["N", 0.665, 0.6683, 0.0125], ["N", 0.8311, 0.9961, 0.0148], ["N", 0.67, 0.1727, 0.0146], ["N", 0.8347, 0.5018, 0.0134], ["N", 0.9998, 0.8317, 0.0152], ["N", 0.0005, 0.3329, 0.0139], ["Ga", 0.1667, 0.6663, 0.0583], ["Ga", 0.3332, 0.0002, 0.0582], ["Ga", 0.1664, 0.167, 0.0588], ["Ga", 0.3337, 0.4994, 0.0578], ["Ga", 0.5001, 0.8337, 0.0583], ["Ga", 0.5012, 0.3353, 0.0584], ["Ga", 0.6663, 0.6667, 0.0571], ["Ga", 0.8324, 0.9986, 0.0585], ["Ga", 0.6672, 0.1683, 0.0585], ["Ga", 0.8335, 0.5004, 0.0575], ["Ga", 0.9994, 0.8323, 0.0587], ["Ga", 0.0005, 0.3338, 0.0581], ["N", 0.0, 0.5, 0.0728], ["N", 0.1667, 0.8333, 0.0728], ["N", 0.0, 0.0, 0.0728], ["N", 0.1667, 0.3333, 0.0728], ["N", 0.3333, 0.6667, 0.0728], ["N", 0.3333, 0.1667, 0.0728], ["N", 0.5, 0.5, 0.0728], ["N", 0.6667, 0.8333, 0.0728], ["N", 0.5, 0.0, 0.0728], ["N", 0.6667, 0.3333, 0.0728], ["N", 0.8333, 0.6667, 0.0728], ["N", 0.8333, 0.1667, 0.0728], ["Ga", 0.0, 0.5, 0.1169], ["Ga", 0.1667, 0.8333, 0.1169], ["Ga", 0.0, 0.0, 0.1169], ["Ga", 0.1667, 0.3333, 0.1169], ["Ga", 0.3333, 0.6667, 0.1169], ["Ga", 0.3333, 0.1667, 0.1169], ["Ga", 0.5, 0.5, 0.1169], ["Ga", 0.6667, 0.8333, 0.1169], ["Ga", 0.5, 0.0, 0.1169], ["Ga", 0.6667, 0.3333, 0.1169], ["Ga", 0.8333, 0.6667, 0.1169], ["Ga", 0.8333, 0.1667, 0.1169], ["N", 0.1667, 0.6667, 0.1313], ["N", 0.3333, 1.0, 0.1313], ["N", 0.1667, 0.1667, 0.1313], ["N", 0.3333, 0.5, 0.1313], ["N", 0.5, 0.8333, 0.1313], ["N", 0.5, 0.3333, 0.1313], ["N", 0.6667, 0.6667, 0.1313], ["N", 0.8333, 1.0, 0.1313], ["N", 0.6667, 0.1667, 0.1313], ["N", 0.8333, 0.5, 0.1313], ["N", 0.0, 0.8333, 0.1313], ["N", 1.0, 0.3333, 0.1313], ["Ga", 0.1667, 0.6667, 0.1753], ["Ga", 0.3333, 1.0, 0.1753], ["Ga", 0.1667, 0.1667, 0.1753], ["Ga", 0.3333, 0.5, 0.1753], ["Ga", 0.5, 0.8333, 0.1753], ["Ga", 0.5, 0.3333, 0.1753], ["Ga", 0.6667, 0.6667, 0.1753], ["Ga", 0.8333, 1.0, 0.1753], ["Ga", 0.6667, 0.1667, 0.1753], ["Ga", 0.8333, 0.5, 0.1753], ["Ga", 0.0, 0.8333, 0.1753], ["Ga", 1.0, 0.3333, 0.1753], ["N", 0.0, 0.5, 0.1897], ["N", 0.1667, 0.8333, 0.1897], ["N", 0.0, 0.0, 0.1897], ["N", 0.1667, 0.3333, 0.1897], ["N", 0.3333, 0.6667, 0.1897], ["N", 0.3333, 0.1667, 0.1897], ["N", 0.5, 0.5, 0.1897], ["N", 0.6667, 0.8333, 0.1897], ["N", 0.5, 0.0, 0.1897], ["N", 0.6667, 0.3333, 0.1897], ["N", 0.8333, 0.6667, 0.1897], ["N", 0.8333, 0.1667, 0.1897], ["Ga", 0.0, 0.5, 0.2338], ["Ga", 0.1667, 0.8333, 0.2338], ["Ga", 0.0, 0.0, 0.2338], ["Ga", 0.1667, 0.3333, 0.2338], ["Ga", 0.3333, 0.6667, 0.2338], ["Ga", 0.3333, 0.1667, 0.2338], ["Ga", 0.5, 0.5, 0.2338], ["Ga", 0.6667, 0.8333, 0.2338], ["Ga", 0.5, 0.0, 0.2338], ["Ga", 0.6667, 0.3333, 0.2338], ["Ga", 0.8333, 0.6667, 0.2338], ["Ga", 0.8333, 0.1667, 0.2338], ["N", 0.1667, 0.6667, 0.2482], ["N", 0.3333, 1.0, 0.2482], ["N", 0.1667, 0.1667, 0.2482], ["N", 0.3333, 0.5, 0.2482], ["N", 0.5, 0.8333, 0.2482], ["N", 0.5, 0.3333, 0.2482], ["N", 0.6667, 0.6667, 0.2482], ["N", 0.8333, 1.0, 0.2482], ["N", 0.6667, 0.1667, 0.2482], ["N", 0.8333, 0.5, 0.2482], ["N", 0.0, 0.8333, 0.2482], ["N", 1.0, 0.3333, 0.2482], ["H", 0.3333, 1.0, 0.2711], ["H", 0.1667, 0.1667, 0.2711], ["H", 0.3333, 0.5, 0.2711], ["H", 0.5, 0.8333, 0.2711], ["H", 0.6667, 0.6667, 0.2711], ["H", 0.6667, 0.1667, 0.2711], ["H", 0.8333, 0.5, 0.2711], ["H", 0.0, 0.8333, 0.2711], ["H", 1.0, 0.3333, 0.2711], ["O", 0.0862, 0.7339, 0.7818], ["Hf", 0.2271, 0.8934, 0.7505], ["Hf", 0.4827, 0.8039, 0.7014], ["Hf", 0.6597, 0.2816, 0.8724], ["N", 0.8199, 0.8259, 0.7878], ["O", 0.7557, 0.0704, 0.7924], ["O", 0.2925, 0.251, 0.8468], ["O", 0.5582, 0.342, 0.8433], ["O", 0.9989, 0.4876, 0.6707], ["O", 0.5319, 0.0488, 0.9604], ["Hf", 0.8605, 0.3299, 0.7003], ["Hf", 0.6898, 0.518, 0.9311], ["Hf", 0.9841, 0.3042, 0.8735], ["O", 0.1495, 0.8109, 0.9594], ["O", 0.505, 0.3474, 0.9054], ["O", 0.0092, 0.9923, 0.9602], ["O", 0.5469, 0.1151, 0.7992], ["O", 0.5194, 0.3514, 0.7258], ["O", 0.5251, 0.5055, 0.6724], ["Hf", 0.6957, 0.772, 0.7497], ["O", 0.63, 0.6372, 0.9041], ["O", 0.6867, 0.1909, 0.7268], ["O", 0.9616, 0.977, 0.9037], ["O", 0.0608, 0.1934, 0.7869], ["O", 0.8362, 0.1329, 0.9603], ["Hf", 0.3398, 0.8934, 0.8752], ["O", 0.0266, 0.1788, 0.8454], ["O", 0.0687, 0.4847, 0.7265], ["O", 0.3112, 0.7821, 0.7244], ["O", 0.5156, 0.0693, 0.8554], ["O", 0.0504, 0.7184, 0.7264], ["Hf", 0.2846, 0.5952, 0.8652], ["O", 0.1274, 0.8, 0.6726], ["O", 0.3518, 0.2127, 0.9613], ["O", 0.1095, 0.7592, 0.9051], ["Hf", 0.964, 0.6113, 0.8758], ["O", 0.7795, 0.4642, 0.8962], ["N", 0.3636, 0.5055, 0.8955], ["Hf", 0.9513, 0.5522, 0.7585], ["O", 0.8345, 0.6689, 0.6726], ["O", 0.747, 0.9515, 0.8442], ["O", 0.787, 0.4915, 0.7865], ["O", 0.4867, 0.6403, 0.7232], ["O", 0.6298, 0.8448, 0.9573], ["O", 0.1246, 0.2578, 0.8998], ["Zn", 0.8443, 0.3733, 0.8106], ["Hf", 0.7517, 0.6395, 0.8083], ["Hf", 0.1708, 0.6583, 0.9355], ["O", 0.6425, 0.9231, 0.7314], ["O", 0.3737, 0.2824, 0.7909], ["Hf", 0.1476, 0.6528, 0.6955], ["O", 0.6326, 0.1767, 0.9105], ["O", 0.2746, 0.4628, 0.779], ["O", 0.5734, 0.5882, 0.7784], ["O", 0.2561, 0.0011, 0.8522], ["O", 0.1677, 0.7284, 0.8514], ["O", 0.4312, 0.7984, 0.8482], ["Hf", 0.9692, 0.8288, 0.7032], ["O", 0.1537, 0.9844, 0.7251], ["Hf", 0.4923, 0.6891, 0.926], ["N", 0.992, 0.9265, 0.8408], ["Hf", 0.4022, 0.1539, 0.8198], ["Hf", 0.7684, 0.8164, 0.8761], ["O", 0.1587, 0.3025, 0.9572], ["Hf", 0.4215, 0.4085, 0.7565], ["O", 0.349, 0.1607, 0.6752], ["N", 0.9919, 0.001, 0.6753], ["O", 0.9344, 0.2042, 0.7233], ["O", 0.7674, 0.6638, 0.7284], ["O", 0.8737, 0.9169, 0.7276], ["O", 0.8852, 0.7292, 0.8934], ["Hf", 0.0849, 0.3315, 0.7524], ["Hf", 0.5055, 0.4827, 0.8659], ["O", 0.0248, 0.5059, 0.9581], ["Hf", 0.2081, 0.3309, 0.818], ["Hf", 0.838, 0.0255, 0.6961], ["Hf", 0.3138, 0.3332, 0.9257], ["O", 0.4316, 0.0408, 0.7411], ["O", 0.5081, 0.8431, 0.7881], ["Hf", 0.9996, 0.8326, 0.9324], ["O", 0.3725, 0.9732, 0.9143], ["N", 0.674, 0.3244, 0.6763], ["Hf", 0.611, 0.0556, 0.7605], ["O", 0.6623, 0.8614, 0.6738], ["O", 0.3231, 0.662, 0.6729], ["O", 0.9177, 0.647, 0.834], ["N", 0.8401, 0.678, 0.9555], ["O", 0.3391, 0.7272, 0.9027], ["N", 0.8311, 0.3186, 0.8507], ["O", 0.2589, 0.1361, 0.9091], ["Hf", 0.5892, 0.9682, 0.8258], ["O", 0.9745, 0.4003, 0.7789], ["O", 0.1953, 0.3314, 0.6723], ["Hf", 0.9012, 0.0135, 0.8111], ["Hf", 0.1028, 0.8362, 0.8228], ["Zn", 0.3546, 0.4737, 0.6932], ["Hf", 0.6801, 0.5019, 0.698], ["Hf", 0.4573, 0.1575, 0.9328], ["O", 0.3876, 0.5263, 0.8342], ["Hf", 0.9936, 0.1383, 0.9343], ["O", 0.8243, 0.4682, 0.7228], ["O", 0.2487, 0.3259, 0.7294], ["O", 0.0778, 0.5085, 0.8927], ["Zn", 0.4352, 0.6483, 0.7974], ["O", 0.3361, 0.6654, 0.9583], ["O", 0.6319, 0.8718, 0.9014], ["Hf", 0.1284, 0.089, 0.8709], ["O", 0.4933, 0.5138, 0.9535], ["O", 0.4923, 0.991, 0.6774], ["N", 0.6639, 0.6544, 0.8465], ["O", 0.1312, 0.4369, 0.8408], ["Hf", 0.6721, 0.0344, 0.9308], ["O", 0.8324, 0.1751, 0.6698], ["O", 0.2545, 0.9887, 0.7935], ["Hf", 0.5032, 0.1627, 0.7011], ["O", 0.8569, 0.1546, 0.9045], ["O", 0.6423, 0.3516, 0.9578], ["Zn", 0.1799, 0.1605, 0.6933]]}, "definitions": "The barrier for holes is the channel's valence edge less the insulator's, and that for electrons is the insulator's conduction edge less the channel's. By our own rule, the glass's valence edge passes over one filled level for every 20 anions, which in oxides usually puts it 0.2 to 0.7 eV under the highest, and with nitrogen can put it further. Its conduction edge passes over up to as many empty levels that are spread over fewer than ten atoms.", "run_times": ["r²SCAN and HSE06 on the channel's crystal (4 atoms): 11 s on 16 vCPUs (Intel Xeon).", "melt, quench and vibrations of the glass with PET-MAD, 6 runs (104 atoms): 1,838 to 2,711 s each on 4 vCPUs (AMD EPYC).", "r²SCAN relaxation of the glass in the DFT code, 6 runs (104 atoms): 226 to 675 s each on 16 vCPUs (AMD EPYC, Intel Xeon).", "levels of the glass in the DFT code, once with HSE06 and twice with dielectric-dependent PBE0, 6 runs (104 atoms): 447 to 1,180 s each on 16 vCPUs (AMD EPYC, Intel Xeon).", "melt and quench of the insulator on the channel with PET-MAD, 10 runs (286 atoms): 739 to 1,872 s each on 16 vCPUs (AMD EPYC, Intel Xeon).", "r²SCAN relaxation of the stack in the DFT code, 10 runs (376 atoms): 419 to 1,129 s each on 16 vCPUs (AMD EPYC, Intel Xeon)."]}